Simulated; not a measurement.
{"material": "amorphous Ti₈₀Pb₂₀ oxide", "nominal_atomic_percent": {"O": 64.29, "Pb": 7.14, "Ti": 28.57}, "how_its_cells_were_made": "The learned potential PET-MAD-S 1.6 cooled 6 melts of about 98 atoms (starting temperature 3000 to 3600 K) at 66 to 80 K/ps, with its pressure corrected to DFT's, to 45% of their starting temperature, and then to 300 K in a few ps. VASP, in r²SCAN+rVV10 without spin, then relaxed each glass's atoms and volume at 0 K. Springs kept the hot anions from pairing. So fast a quench leaves more disorder than a real glass has, and the composition may really crystallise or unmix.", "cell": "Number 6 of 6. One cell's values scatter about the glass's.", "atoms_in_the_cell": {"O": 63, "Pb": 7, "Ti": 28}, "structure": {"method": "A learned potential's quench, last relaxed in r²SCAN+rVV10 by our DFT code.", "cubic_cell_side_angstrom": 10.723, "positions_angstrom": {"O": [[9.64, 9.56, 1.67], [1.67, 3.72, 0.85], [4.17, 6.25, 4.78], [6.66, 5.7, 0.82], [3.46, 9.45, 10.27], [6.68, 2.84, 6.77], [2.29, 2.83, 8.9], [6.82, 5.8, 3.87], [10.42, 8.35, 10.35], [5.25, 9.21, 4.6], [7.66, 3.52, 2.05], [1.61, 7.63, 6.09], [1.48, 1.58, 6.46], [5.43, 7.83, 2.58], [0.12, 4.75, 9.11], [9.45, 0.63, 5.36], [9.38, 10.31, 9.08], [6.41, 5.25, 8.85], [10.24, 1.95, 8.24], [2.72, 3.48, 3.81], [4.91, 7.24, 10.61], [0.05, 3.11, 3.14], [9.11, 5.08, 3.92], [1.49, 9.9, 1.7], [9.26, 3.04, 5.75], [9.84, 2.5, 0.18], [7.55, 9.76, 3.39], [9.58, 5.19, 0.99], [2.26, 8.0, 3.5], [8.02, 7.39, 2.17], [7.67, 8.14, 10.28], [1.52, 0.94, 3.76], [10.59, 7.42, 2.62], [4.53, 1.04, 7.35], [9.33, 7.59, 4.82], [2.81, 10.04, 5.41], [4.33, 9.11, 7.38], [3.82, 10.19, 2.46], [9.55, 7.81, 7.81], [0.57, 4.21, 6.38], [6.19, 9.54, 1.0], [2.44, 10.58, 8.19], [4.74, 3.51, 9.22], [8.44, 3.49, 8.77], [6.76, 7.25, 5.92], [3.42, 5.85, 9.4], [1.79, 8.0, 8.62], [5.95, 1.0, 1.95], [7.27, 1.96, 4.15], [6.79, 0.09, 6.23], [1.96, 7.25, 0.68], [4.62, 1.27, 4.69], [6.04, 10.21, 9.27], [4.33, 4.18, 0.79], [1.45, 0.75, 10.28], [0.51, 9.87, 6.96], [8.78, 5.35, 6.79], [0.38, 9.47, 4.25], [0.97, 5.69, 4.26], [8.15, 0.5, 0.3], [4.3, 1.12, 10.29], [6.89, 1.97, 9.69], [3.07, 1.81, 1.48]], "Pb": [[5.5, 2.96, 3.04], [2.96, 5.8, 2.86], [1.98, 5.65, 7.53], [7.24, 8.93, 7.56], [8.64, 6.08, 9.33], [8.87, 1.5, 2.5], [3.42, 2.77, 6.13]], "Ti": [[5.57, 7.19, 4.43], [9.77, 3.75, 7.32], [1.34, 1.4, 8.4], [0.56, 8.36, 1.31], [8.87, 1.74, 9.61], [2.46, 9.11, 6.97], [3.35, 2.93, 10.56], [8.91, 8.58, 3.16], [8.83, 9.46, 10.7], [4.33, 10.56, 8.71], [4.93, 10.66, 5.79], [6.18, 0.58, 0.12], [0.45, 0.28, 5.42], [3.05, 7.59, 10.05], [5.08, 5.3, 10.17], [7.79, 1.64, 5.74], [6.38, 7.59, 0.98], [8.05, 5.21, 2.18], [1.8, 2.48, 2.74], [0.05, 4.12, 0.1], [5.71, 9.91, 2.79], [10.65, 8.91, 8.48], [10.56, 4.22, 4.56], [2.74, 0.09, 0.62], [6.48, 3.38, 8.47], [8.16, 6.19, 5.29], [0.68, 7.54, 4.51], [2.37, 9.83, 3.52]]}}, "density": {"method": "The volume that VASP's r²SCAN+rVV10 gave after the learned potential's quench.", "known_error": "It was 4% from the measured density (root mean square) in 45 oxide glasses and dense films.", "g_per_cm3": 5.12}, "thermal_conductivity": {"method": "Calculated by the harmonic theory of Allen and Feldman, in r²SCAN+rVV10 without spin, by our plane-wave PAW DFT code. That relaxed the cell's atoms again at its volume, to 0.003 eV/Å, and found its force constants by perturbation theory, at 500 eV and Γ. They were interpolated to 4×4×4 wavevectors, with the long-ranged forces of the Born charges. A mode's diffusivity sums its couplings to the others by the heat flux, and we gave that sum's delta function a Gaussian's standard deviation of 1.2 meV, which is four spacings of the lower half of the modes. The modes have Bose–Einstein statistics, and the structure is frozen at every temperature. Anharmonicity, the long free paths of sound waves, any electrons' heat and a film's interfaces are left out.", "known_error": "It usually reads low, and it failed its check on films. For about 55 bulk oxide glasses at room temperature, it gave a median 0.8 of the measured value, and 0.65 to 1.1 for eight in ten. About a quarter of those were measured as diffusivities, which we multiplied by our own heat capacities. For 19 oxide and nitride films the median was 0.8 too, but that range was 0.5 to 1.6, and it predicted the changes between one laboratory's films no better than assuming none. In–Zn and In–Ga–Zn oxides read 0.45 to 0.75, and no oxide of Hf or Zr could be checked. Other temperatures are nearly unchecked, and the cold values can be much lower still, as Si₃N₄'s was at 100 K.", "at_300_k_w_per_m_k": 0.906, "along_x_y_and_z_at_300_k_w_per_m_k": [0.924, 0.849, 0.945], "by_temperature_w_per_m_k": {"100 K": 0.396, "150 K": 0.59, "200 K": 0.732, "250 K": 0.833, "300 K": 0.906, "400 K": 0.997, "500 K": 1.05, "600 K": 1.08}}, "dielectric_response": {"method": "Perturbation theory in r²SCAN+rVV10 by our DFT code, on a shifted 2×2×2 mesh, with the ions' part from the harmonic modes at Γ. One soft mode can dominate that part in a cell.", "known_error": "These weren't themselves checked against measurements. In 356 oxide cells both constants were a median 2% above those of a method in VASP, whose static constant erred by about 25% against measured oxides. That one was 1.6 to 1.8 times too high for five of nine films with much La or Zr, and only 0.4 to 0.6 of the four highest measured constants, those of Nb₂O₅, SrTa₂O₆, LaLuO₃ and a bismuth borate.", "electronic_dielectric_constant": 5.41, "static_dielectric_constant": 30.2, "mean_born_charges_e": {"O": -2.64, "Pb": 3.53, "Ti": 5.05}}, "run_times": ["r²SCAN+rVV10 relaxation, perturbation theory with a field and Allen–Feldman sums in our DFT code (98 atoms): 623 s on 16 vCPUs (AMD EPYC)."]}